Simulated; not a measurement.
{"formula": "V8C2N", "space_group": "C2/m", "property": "electric field gradients and quadrupole couplings", "method": {"name": "r²SCAN", "program": "dft", "known_error": "In our tests on 74 crystals, 83 quadrupole couplings of various elements lay typically 10% from the measured ones, and within 25% four times in five, though small ones can be far off."}, "notes": ["The gradients are for atoms at rest. Vzz is the tensor's principal value of largest size. A coupling is the size of eQVzz/h, for the isotope's tabulated quadrupole moment Q (Stone, IAEA, INDC(NDS)-0833, 2021). A site's number counts its element's sites in the structure's order."], "caution": "Some of these results are doubtful; see the notes after them.", "structure": {"cell": {"a": 8.829, "b": 6.693, "c": 4.228, "beta": 92.52}, "sites": [["V", "4i", 0.1595, 0, 0.7127], ["V", "4i", 0.3883, 0, 0.2421], ["V", "8j", 0.1181, 0.2077, 0.2405], ["C", "4i", 0.3842, 0, 0.74], ["N", "2a", 0, 0, 0]], "relaxed_in": "r²SCAN", "starting_structure": "a calculated one from the Alexandria database"}, "values": {"sites": {"V1": {"Vzz_1e21_V_per_m2": -6.88, "asymmetry": 0.78, "Vzz_axis": "at 14° to its shortest bond (to N)", "isotope": "51V", "quadrupole_coupling_size_MHz": 8.65, "highest_NQR_line_MHz": 1.73}, "V2": {"Vzz_1e21_V_per_m2": 4.78, "asymmetry": 0.52, "Vzz_axis": "along b", "isotope": "51V", "quadrupole_coupling_size_MHz": 6.01, "highest_NQR_line_MHz": 1.25}, "V3": {"Vzz_1e21_V_per_m2": -7.38, "asymmetry": 0.32, "Vzz_axis": "towards a neighbouring C", "isotope": "51V", "quadrupole_coupling_size_MHz": 9.28, "highest_NQR_line_MHz": 1.97}, "C": {"Vzz_1e21_V_per_m2": 1.2, "asymmetry": 0.72}, "N": {"Vzz_1e21_V_per_m2": -1.31, "asymmetry": 0.24, "isotope": "14N", "quadrupole_coupling_size_MHz": 0.65, "highest_NQR_line_MHz": 0.526}}}, "ground_state": {"method": "r²SCAN", "program": "dft", "energy_above_hull_meV_per_atom": 66, "magnetic_order": "none"}, "notes_on_the_results": {"notes": ["By Löwdin's projections, V1's d orbitals hold 3.97 electrons, and dxy + dx²−y² − (dxz + dyz)/2 − dz² is +0.13, with z along the axis of Vzz; V2's d orbitals hold 3.86 electrons, and dxy + dx²−y² − (dxz + dyz)/2 − dz² is −0.04, with z along the axis of Vzz; V3's d orbitals hold 3.90 electrons, and dxy + dx²−y² − (dxz + dyz)/2 − dz² is −0.06, with z along the axis of Vzz. These counts move charge from anions to cations, so they compare only between sites with like neighbours, and to about 0.03 electron. A positive imbalance makes Vzz more positive, but uneven p orbitals, which aren't counted, often outweigh it.", "At C and N, a coarser mesh of k-points may change the gradient by up to a quarter, or by 0.04 × 10²¹ V/m² where it is small."]}, "run_times": {"this_property": ["r²SCAN single point with electric field gradients, 2 runs (11 atoms): 11 s (720 k-points) and 20 s (1,536 k-points) on 16 vCPUs (AMD EPYC).", "r²SCAN single point (11 atoms, 720 k-points): 18 s on 16 vCPUs (AMD EPYC).", "Together these used 13 vCPU-minutes."]}}